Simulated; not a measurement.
{"formula": "CaRuO4", "space_group": "I4_1/amd", "property": "Raman spectrum", "method": {"name": "harmonic modes at Γ, from force constants by displacements in r²SCAN, and Raman tensors by perturbation theory in PBEsol, with Placzek's formula for a powder's areas at 532 nm and 300 K, off resonance", "program": "The DFT code, with our own scripts for the modes, their symmetries and their areas", "known_error": "In our tests on 11 magnets with a gap, ten of them with a U, half of 62 measured Raman lines were met within 1.2%, and nine in ten within 3.8%."}, "notes": ["Strongest means of largest area. Widths aren't calculated, and a narrow line may stand taller.", "At third order the DFT code takes a magnet only in a GGA without a U, whose gap is usually far too narrow, and the response may then be several times too large. So the lines' areas, the permittivity and any longitudinal frequency are unsettled, and nothing that rests on them counts as a value.", "Only a few kinds of bond are examined in naming a mode's motion, so it may also stretch others.", "Scattering by magnons is left out.", "The remaining notes are on the crystal's structure and ground state.", "r²SCAN can choose the wrong magnetic order, or give one to a crystal that really has none."], "caution": "Some of these results are doubtful; see the notes after them.", "values": {"lines_allowed_by_symmetry": 12, "strongest_line_cm-1": null, "strongest_line_percent_of_area": null, "strongest_line_efficiency_1e-9_per_cm_per_sr": null, "total_efficiency_1e-9_per_cm_per_sr": null, "lines": [{"frequency_cm-1": 91, "symmetry": "Eg", "area_percent_of_strongest": null, "kinetic_energy_and_motion": "Ru 53%, O 41%; shifts RuO₄ groups"}, {"frequency_cm-1": 112, "symmetry": "Eg", "area_percent_of_strongest": null, "kinetic_energy_and_motion": "O 68%, Ca 21%; turns RuO₄ groups"}, {"frequency_cm-1": 121, "symmetry": "B1g", "area_percent_of_strongest": null, "kinetic_energy_and_motion": "Ru 61%, Ca 23%, O 16%; shifts RuO₄ groups"}, {"frequency_cm-1": 207, "symmetry": "B1g", "area_percent_of_strongest": null, "kinetic_energy_and_motion": "Ca 72%, O 18%"}, {"frequency_cm-1": 209, "symmetry": "B2g", "area_percent_of_strongest": null, "kinetic_energy_and_motion": "O 100%; bends RuO₄ groups"}, {"frequency_cm-1": 225, "symmetry": "Eg", "area_percent_of_strongest": null, "kinetic_energy_and_motion": "Ca 74%"}, {"frequency_cm-1": 282, "symmetry": "Eg", "area_percent_of_strongest": null, "kinetic_energy_and_motion": "O 91%; bends RuO₄ groups"}, {"frequency_cm-1": 284, "symmetry": "B1g", "area_percent_of_strongest": null, "kinetic_energy_and_motion": "O 80%; bends RuO₄ groups"}, {"frequency_cm-1": 306, "symmetry": "A1g", "area_percent_of_strongest": null, "kinetic_energy_and_motion": "O 100%; bends RuO₄ groups"}, {"frequency_cm-1": 801, "symmetry": "B1g", "area_percent_of_strongest": null, "kinetic_energy_and_motion": "O 85%; stretches Ru–O antisymmetrically"}, {"frequency_cm-1": 803, "symmetry": "Eg", "area_percent_of_strongest": null, "kinetic_energy_and_motion": "O 86%; stretches Ru–O antisymmetrically"}, {"frequency_cm-1": 884, "symmetry": "A1g", "area_percent_of_strongest": null, "kinetic_energy_and_motion": "O 100%; stretches Ru–O symmetrically"}], "optical_modes_by_where_symmetry_allows_them": {"Raman": "2A1g + 4B1g + B2g + 5Eg", "infrared": "3A2u + 4Eu", "neither Raman nor infrared": "A1u + A2g + B1u + 2B2u"}, "mean_electronic_permittivity_in_PBEsol": null}, "structure": {"origin_choice": 2, "cell": {"a": 7.367, "c": 6.514}, "sites": [["Ca", "4a", 0, 0.75, 0.125], ["Ru", "4b", 0, 0.25, 0.375], ["O", "16h", 0, 0.0651, 0.2021]], "relaxed_in": "r²SCAN", "starting_structure": "a calculated one from the Alexandria database"}, "ground_state": {"method": "r²SCAN", "program": "dft", "energy_above_hull_meV_per_atom": 57, "magnetic_order": "antiferromagnetic"}, "notes_on_the_results": {"notes": ["By the unsettled areas, the line of largest area, at 282 cm⁻¹ and of symmetry Eg, has an efficiency of 8587 × 10⁻⁹ per cm and steradian, and 37% of the area of all the lines. Together, they have 23310 × 10⁻⁹ per cm and steradian.", "The line at 284 cm⁻¹ is 85% as strong as the strongest, so a small error could make them change places.", "With a least direct gap of only 0.51 eV in PBEsol, the Raman strengths are rough, and in our test a gap of 1.2 eV gave ZnO the wrong strongest line. They grow fast as a gap narrows, so any error in the gap shows in them, and a laser of 2.33 eV that is near the real gap, or above it, gives other strengths, by resonance.", "A separate calculation of its harmonic spectrum, by frozen waves, found no imaginary mode at its own wavevectors.", "The remaining notes are on the crystal's structure and ground state.", "Another structure of this formula, one from OQMD in space group Pbcn, lies 53 meV per atom below the crystal.", "Without a U, the gap in r²SCAN of a compound with moments on an open d shell can be several times too narrow.", "The ground state leaves out spin–orbit coupling, which is strong on Ru, and can change or remove the moments, and with them the order and any gap."]}, "run_times": {"this_property": ["r²SCAN finite-difference Γ-point phonons with their ground state, 2 runs (12 atoms, spin-polarised): 1.9 min (5×5×5 k-mesh) and 11 min (8×8×8 k-mesh) on 16 vCPUs.", "PBEsol single point, 3 runs (12 atoms, spin-polarised): from 8 s (45 k-points) to 20 s (6×6×6 k-mesh) on 4 vCPUs (Intel Xeon), summing to 37 s.", "PBEsol DFPT Raman tensors and χ⁽²⁾ with their ground state (12 atoms, 4×4×4 k-mesh, 6×6×6 k-mesh for the field's response in a reduced basis, spin-polarised): 8.6 min on 16 vCPUs (Intel Xeon).", "PBEsol single point with band energies (12 atoms, 6×6×6 k-mesh, bands at 95 k-points, spin-polarised): 22 s on 16 vCPUs (Intel Xeon).", "PBEsol single point with band energies, 2 runs (12 atoms, 6×6×6 k-mesh, spin-polarised): 35 s (bands at 25 k-points) and 38 s (bands at 26 k-points) on 4 vCPUs (Intel Xeon).", "Together these used 6.0 vCPU-hours."]}}